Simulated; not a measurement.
{"formula": "In2HfBr5Cl", "space_group": "I4mm", "property": "refractive index and optical absorption", "method": {"name": "r²SCAN+rVV10 by independent particles, moved to HSE06's gap, without excitons, local fields, phonons or spin–orbit coupling", "program": "dft", "known_error": "In our tests on 54 crystals with direct gaps over 1.2 eV, it missed the refractive index measured below the gap by 3% on average, while Abbe numbers were about a quarter too high, and absorption near the edge was often only half the measured."}, "notes": ["Local fields would lower the index and the absorption most for light polarised perpendicular to its layers. In our tests on four layered semiconductors, that index less the one within the layers was 0.2 to 0.6 too high, so a large birefringence may be half the real one, and a small one many times too small or of the wrong sign.", "The onsets share the error of HSE06's gap. In our tests on 31 oxides and halides of Zn, Cd, Ga, In, Ge, Sn or Sb, HSE06's gap was nearly always narrower than the measured one, by 0.55 eV on average.", "Coordinates of k are in the reciprocal axes of the conventional cell.", "The remaining notes are on the crystal's structure and ground state.", "The gap of a halide in r²SCAN+rVV10 is typically 25 to 35% too narrow, by our tests."], "caution": "The crystal's structure or ground state is in some doubt; see the notes after the results.", "values": {"refractive_index_at_long_wavelengths": 2.16, "electronic_permittivity": 4.65, "refractive_index_at_589_nm": 2.26, "birefringence_at_long_wavelengths": 0.007, "birefringence_at_589_nm": 0.006, "abbe_number": 15, "onset_of_direct_absorption_at_1_per_μm_eV": 3.9, "onset_above_band_gap_eV": 0.34, "onset_of_direct_absorption_at_10_per_μm_eV": 4.21, "direct_absorption_at_589_nm_per_μm": 0, "efficiency_of_an_ideal_solar_cell_0.5_μm_thick_by_direct_absorption_percent": 0.1}, "structure": {"cell": {"a": 7.375, "c": 10.243}, "sites": [["In", "4b", 0, 0.5, 0], ["Hf", "2a", 0, 0, 0.2161], ["Br", "2a", 0, 0, 0.9622], ["Br", "8c", 0.2499, 0.2499, 0.2092], ["Cl", "2a", 0, 0, 0.4517]], "relaxed_in": "r²SCAN+rVV10", "starting_structure": "a calculated one from the Alexandria database"}, "ground_state": {"method": "r²SCAN+rVV10", "program": "dft", "energy_above_hull_meV_per_atom": 12, "magnetic_order": "none"}, "notes_on_the_results": {"notes": ["Every transition is moved up by 0.61 eV, which makes the least direct gap 3.75 eV, as in HSE06. The band gap in HSE06 is 3.56 eV, and without phonons nothing is absorbed between the two.", "The transition across r²SCAN+rVV10's least direct gap, at the zone-boundary point k = (0, 0, 1), is forbidden or nearly so: its Kane energy 2|p|²/m is under 0.01 eV. The first transition at that point whose mean Kane energy is 1 eV or more lies 0.12 eV higher.", "Some polarisation reaches 1 per μm at 3.86 eV, and at 4.07 eV all of them do, a spread of 0.20 eV. By axis, it is first reached at 4.07 eV across c and 3.86 eV along c.", "Up to 11 eV, the mean ε₂, smoothed by 0.1 eV, has peaks of 8.9 at 5.3 eV, 4.6 at 7.5 eV and 3.6 at 10.1 eV.", "The remaining notes are on the crystal's structure and ground state.", "The crystal's relaxation moved far from the starting structure."]}, "run_times": {"this_property": ["HSE06 single point with band energies (9 atoms, 45 k-points, bands at 4 k-points): 17 s on 16 vCPUs (AMD EPYC).", "r²SCAN+rVV10 single point with independent-particle optics (9 atoms, 75 k-points, 101 bands, k·p interpolation between the k-points): 50 s on 4 vCPUs (Intel Xeon).", "r²SCAN+rVV10 single point with independent-particle optics (9 atoms, 75 k-points, 1 k-point for the optics, 26 empty bands): 31 s on 4 vCPUs (Intel Xeon).", "Together these used 9.9 vCPU-minutes."]}}